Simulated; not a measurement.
{"formula": "NiS3O9", "space_group": "Cc", "property": "piezoelectric response", "method": {"name": "r²SCAN+U (U = 2.4 eV on Ni), from the Berry phases and stresses of strained cells, the Born charges and the vibrations at Γ, at 0 K, with those charges from Berry phases, and with the electronic permittivity in HSE06, in its magnetic order", "program": "dft", "known_error": "In our tests of r²SCAN on three crystals like wurtzite, d₃₃ was 2 to 20% from the measured one, and a soft crystal's coefficients, or those whose electrons' and atoms' parts largely cancel, can be much further off; none of those tests was on a magnet."}, "notes": ["Perturbation theory here doesn't take r²SCAN with spin, so the electronic permittivity, on which k² and g rest in part, is HSE06's. In our tests HSE06's electronic permittivity was 5% below the measured one in MnO, and 7 to 25% below PBEsol+U's in four oxides.", "The coefficients are the independent ones of one domain, in Voigt's notation, with x along a and y in the plane of a and b. e is for a held strain, and d for a free crystal. Both change sign in the inverted crystal.", "The remaining notes are on the crystal's structure and ground state.", "In our tests on oxides of divalent Mn or Ni, the gap in r²SCAN with a U was mostly too narrow, by up to 1.8 eV.", "r²SCAN+U can choose the wrong magnetic order, or give one to a crystal that really has none."], "caution": "Some of these results are doubtful; see the notes after them.", "values": {"largest_longitudinal_e_C_per_m2": 0.18, "largest_longitudinal_d_pC_per_N": 6.1, "largest_shear_d_pC_per_N": 11.4, "size_of_hydrostatic_d_pC_per_N": null, "largest_longitudinal_g_mV_m_per_N": 127, "largest_thickness_coupling_k2_percent": 1.6, "largest_shear_thickness_coupling_k2_percent": 2.6, "largest_clamped_film_e31f_C_per_m2": 0.2, "largest_harvesting_figure_GPa": 0.9, "e_C_per_m2": {"e11": 0.17, "e12": 0.0, "e13": -0.1, "e15": 0.05, "e24": -0.05, "e26": 0.02, "e31": 0.07, "e32": -0.16, "e33": -0.04, "e35": -0.1}, "d_pC_per_N": {"d11": 5.4, "d12": -0.9, "d13": -2.8, "d15": 3.1, "d24": -2.6, "d26": 2.7, "d31": 3.7, "d32": -5.6, "d33": 0.6, "d35": -5.1}, "elastic_constants_GPa": {"C11": 44.0, "C12": 20.1, "C13": 17.3, "C22": 47.8, "C23": 19.6, "C33": 71.7, "C44": 17.0, "C55": 23.1, "C66": 7.0, "C15": -1.6, "C25": -3.2, "C35": 6.7, "C46": -1.3}}, "structure": {"cell": {"a": 13.49, "b": 7.14, "c": 9.301, "beta": 126.18}, "sites": [["Ni", "4a", 0, 0.2507, 0], ["S", "4a", 0.1162, 0.435, 0.81], ["S", "4a", 0.2242, -0.034, 0.8054], ["S", "4a", 0.3537, 0.4674, 0.6361], ["O", "4a", 0.0817, 0.2849, 0.6876], ["O", "4a", 0.061, 0.4341, 0.9056], ["O", "4a", 0.1088, 0.3771, 0.2413], ["O", "4a", 0.1651, 0.0857, 0.1205], ["O", "4a", 0.2625, 0.4004, 0.9569], ["O", "4a", 0.2843, 0.3096, 0.6241], ["O", "4a", 0.3558, 0.0635, 0.4207], ["O", "4a", 0.3892, 0.4, 0.277], ["O", "4a", 0.4547, 0.4273, 0.6246]], "relaxed_in": "r²SCAN+U (U = 2.4 eV on Ni)", "starting_structure": "a calculated one from the Alexandria database"}, "ground_state": {"method": "r²SCAN+U", "program": "dft", "energy_above_hull_meV_per_atom": 43, "magnetic_order": "antiferromagnetic"}, "notes_on_the_results": {"notes": ["The longitudinal e is largest in size along (x, y, z) = (0.99, 0.00, 0.13), at +0.18 C/m². Of that, −0.19 comes from the electrons with the atoms held, and +0.37 from the atoms' shifts.", "A plate's most nearly longitudinal thickness vibration has a coupling k² of up to 1.6%, with the plate's normal along (x, y, z) = (0.99, 0.00, 0.10). Along it, the static permittivity with the cell held is 5.2, and the stiffness against stretching is 44 GPa. A shear thickness vibration's k² is up to 2.6%, with the normal along (x, y, z) = (−0.93, 0.00, 0.37). Its motion is along (x, y, z) = (0.49, 0.00, 0.87), with an e of 0.14 C/m² in size and a stiffness at zero field of 16.9 GPa. The static permittivity along that normal is 4.7.", "In a film that its substrate holds in the plane, the transverse coefficient e₃₁,f, which is the charge on its faces for a stretch in the plane, is up to 0.20 C/m² in size, with the film's normal along (x, y, z) = (−0.32, 0.00, 0.95). With that normal, e₃₁,f is −0.20 C/m² for a stretch along (x, y, z) = (0.00, 1.00, 0.00), against −0.06 for one across that. Of the −0.20, +0.06 comes from the electrons with the atoms held, and −0.26 from the atoms' shifts, to which the vibration at 1166 cm⁻¹ (58% O and 42% S, by kinetic energy) gives −0.13. The harvesting figure e₃₁,f²/ε is up to 0.90 GPa, with the normal along (x, y, z) = (−0.36, 0.00, 0.93), where the film's relative permittivity is 4.9.", "In size, the largest longitudinal d is 6.1 pC/N, along (x, y, z) = (0.98, 0.00, 0.20). The largest voltage coefficient g of a plate with electrodes on its faces, which is d over the free crystal's permittivity, both along its normal, is 127 mV m/N, along (x, y, z) = (0.99, 0.00, 0.16). The largest shear coefficient of any cut is 11.4 pC/N in size, with the field along (x, y, z) = (0.34, 0.00, 0.94), and the shear in the plane normal to the field. The hydrostatic coefficient is too unsure to count as a result, since a small error in the forces would change it by more than a quarter.", "Those oversensitive figures came out as follows: the hydrostatic coefficient 2.2 pC/N.", "For comparison, the crystal was relaxed again and calculated wholly in PBEsol, with a U of 6.2 eV on Ni. Its volume there is 0.2% larger. Its gap on the k-mesh is then 2.21 eV. That gives a largest longitudinal e of 0.37 C/m² and d of 41.4 pC/N, though a small error in the forces would change that d by more than a quarter. That relaxation, and any run in PBEsol with phonons or Berry phases, count in this record's times, but not in its values.", "The remaining notes are on the crystal's structure and ground state.", "The crystal's relaxation moved far from the starting structure."]}, "run_times": {"this_property": ["r²SCAN+U finite-difference Γ-point phonons with their ground state (26 atoms, 45 k-points, spin-polarised): 35 min on 16 vCPUs (AMD EPYC).", "r²SCAN+U single point with Berry-phase polarisation, 88 runs (26 atoms, 4×4×4 k-mesh, spin-polarised): 24 to 51 s each on 16 vCPUs (AMD EPYC), summing to 50 min.", "HSE06 single point (26 atoms, 16 k-points, spin-polarised): 82 s on 16 vCPUs (AMD EPYC).", "HSE06 DFPT permittivity and Born charges with their ground state (26 atoms, 16 k-points, further k-points of its own for the field's response, spin-polarised): 8.1 min on 32 vCPUs (AMD EPYC).", "PBEsol+U single point, 2 runs (26 atoms, spin-polarised): 12 s (36 k-points) and 40 s (120 k-points) on 16 vCPUs (AMD EPYC).", "PBEsol+U relaxation (26 atoms, 36 k-points, spin-polarised, 11 steps): 47 s on 16 vCPUs (AMD EPYC).", "PBEsol+U single point with band energies, 2 runs (26 atoms, 120 k-points, spin-polarised): 72 s (bands at 108 k-points) and 79 s (bands at 127 k-points) on 16 vCPUs (AMD EPYC).", "PBEsol+U DFPT Γ-point phonons, permittivity and Born charges with their ground state (26 atoms, 45 k-points, further k-points of its own for the field's response, spin-polarised): 6.7 min on 16 vCPUs (AMD EPYC).", "PBEsol+U single point with Berry-phase polarisation, 9 runs (26 atoms, 4×4×4 k-mesh, spin-polarised): 18 to 24 s each on 16 vCPUs (AMD EPYC), summing to 3.3 min.", "Together these used 31 vCPU-hours."]}}